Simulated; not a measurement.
{"material": "amorphous Fe₆₆Co₂₂B₁₂", "nominal_atomic_percent": {"B": 12.0, "Co": 22.0, "Fe": 66.0}, "how_its_cells_were_made": "The learned potential PET-OMat-S 1.0 cooled 4 melts of about 100 atoms (starting temperature 2700 to 2900 K) at 74 to 80 K/ps, with its pressure corrected to DFT's, to 45% of their starting temperature, and then to 300 K in a few ps. VASP, in r²SCAN at one k-point, with collinear spin from a ferromagnetic start, then relaxed each glass's atoms and volume at 0 K. So fast a quench leaves more disorder than a real glass has, and the composition may really crystallise or unmix.", "cell": "Number 1 of 4. One cell's values scatter about the glass's.", "atoms_in_the_cell": {"B": 12, "Co": 22, "Fe": 66}, "structure": {"method": "A learned potential's quench, relaxed in r²SCAN by VASP.", "cubic_cell_side_angstrom": 10.319, "positions_angstrom": {"B": [[9.95, 9.81, 0.49], [1.77, 3.01, 0.64], [2.25, 1.83, 2.36], [6.73, 8.36, 1.07], [4.67, 4.59, 0.65], [9.72, 0.58, 5.39], [9.99, 4.72, 3.67], [8.76, 1.5, 4.14], [3.81, 6.35, 3.05], [6.77, 3.61, 3.0], [3.39, 3.89, 5.65], [5.66, 1.47, 4.98]], "Co": [[9.45, 1.04, 9.49], [2.19, 6.75, 9.33], [9.84, 3.16, 4.98], [1.1, 1.68, 6.04], [0.17, 7.65, 3.57], [7.51, 0.04, 7.84], [2.32, 2.9, 4.23], [0.47, 1.33, 3.61], [5.51, 2.9, 1.59], [7.43, 2.04, 0.69], [9.13, 9.76, 3.82], [7.36, 2.83, 4.91], [5.63, 8.85, 9.72], [10.29, 3.11, 7.89], [2.33, 3.26, 7.25], [3.67, 5.68, 4.88], [6.27, 8.68, 5.85], [1.39, 7.57, 1.38], [7.5, 6.56, 6.15], [0.79, 9.6, 2.42], [0.05, 0.18, 7.48], [0.72, 5.36, 7.9]], "Fe": [[2.54, 0.28, 4.24], [1.14, 5.03, 0.51], [4.06, 2.06, 8.26], [1.63, 1.77, 9.05], [8.53, 4.36, 6.72], [7.89, 5.11, 3.92], [9.06, 0.84, 1.89], [5.61, 3.59, 9.47], [2.53, 0.06, 7.17], [7.35, 0.32, 5.31], [4.2, 1.57, 3.06], [8.75, 3.12, 2.72], [9.83, 3.07, 0.38], [7.27, 6.76, 2.26], [6.99, 9.25, 2.94], [8.95, 8.81, 6.32], [5.41, 5.18, 2.61], [9.75, 6.04, 5.26], [5.99, 1.1, 9.35], [0.86, 9.39, 5.28], [9.52, 5.71, 1.81], [4.97, 9.85, 4.13], [6.86, 5.38, 8.35], [7.93, 2.92, 8.85], [9.01, 8.37, 1.66], [7.72, 9.92, 0.16], [6.27, 2.44, 6.99], [0.01, 7.07, 9.93], [3.04, 10.09, 1.79], [7.96, 7.04, 10.12], [9.27, 8.95, 8.91], [1.38, 9.43, 9.62], [3.2, 3.91, 2.12], [4.97, 3.37, 4.26], [2.86, 5.94, 7.16], [1.07, 8.07, 7.57], [1.56, 7.06, 5.46], [9.12, 6.75, 7.78], [0.76, 3.43, 2.46], [2.94, 4.13, 9.49], [2.73, 8.08, 3.4], [3.82, 1.78, 5.82], [4.92, 8.02, 2.2], [3.63, 0.08, 9.51], [3.51, 8.48, 5.69], [3.66, 8.35, 8.11], [4.62, 4.22, 7.27], [5.12, 6.76, 6.75], [9.17, 4.95, 9.41], [8.73, 1.78, 6.74], [1.63, 5.72, 3.17], [6.93, 8.0, 8.05], [0.99, 1.09, 0.91], [5.15, 0.01, 7.11], [1.26, 4.57, 5.58], [5.77, 6.49, 0.42], [5.64, 7.05, 4.26], [5.42, 0.07, 1.3], [6.17, 4.83, 5.61], [3.35, 6.09, 1.13], [4.45, 6.05, 9.0], [8.2, 7.64, 4.23], [3.53, 8.24, 0.26], [3.64, 2.03, 0.5], [7.43, 4.53, 0.89], [6.76, 1.4, 3.09]]}}, "density": {"method": "The volume that VASP's r²SCAN gave after the learned potential's quench.", "known_error": "Against 31 measured amorphous metals it was 3% high on average, and its root-mean-square error in a change was 9%.", "g_per_cm3": 7.73}}